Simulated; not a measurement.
{"formula": "Na2YMoO4(PO4)", "space_group": "Ibca", "property": "band gap under pressure", "method": {"name": "r²SCAN, from cells of slightly less and more volume with the shape and atoms relaxed, at 0 K", "program": "dft", "known_error": "In our tests of r²SCAN on nine mostly stiff crystals without moments, the gap's dE/d ln V was on average 1.0 eV from the measured one and its dE/dP 7 meV per GPa, though a soft crystal's error per GPa can be many times that."}, "notes": ["The remaining notes are on the crystal's structure and ground state.", "In a wide-gap oxide of Ti, V, Nb, Ta, Mo or W, the gap in r²SCAN is typically 0 to 15% below the measured edge of absorption, by our tests."], "caution": "Some of these results are doubtful; see the notes after them.", "values": {"gap_slope_with_pressure_meV_per_GPa": 7.9, "gap_slope_with_log_volume_eV": -0.5, "least_direct_gap_slope_with_log_volume_eV": -0.5, "hydrostatic_bulk_modulus_GPa": 63.4}, "structure": {"cell": {"a": 6.89, "b": 12.099, "c": 17.914}, "sites": [["Na", "16f", 0.0089, 0.0515, 0.154], ["Y", "8d", 0.25, 0.3212, 0], ["Mo", "8e", 0, 0.25, 0.3212], ["P", "8d", 0.25, 0.0684, 0], ["O", "16f", 0.0377, 0.1302, 0.7679], ["O", "16f", 0.075, 0.1474, 0.0075], ["O", "16f", 0.2088, 0.2276, 0.378], ["O", "16f", 0.2384, 0.0072, 0.5686]], "relaxed_in": "r²SCAN", "starting_structure": "a calculated one from the Materials Project"}, "ground_state": {"method": "r²SCAN", "program": "dft", "energy_above_hull_meV_per_atom": 22, "band_gap_eV": 4.64, "magnetic_order": "none"}, "notes_on_the_results": {"notes": ["With 2% less and more volume (steps of 0.02 in ln V), and the shape and atoms relaxed, the pressure changes by +1.33 and −1.20 GPa, which is a bulk modulus of 63.4 GPa. Each 1% of volume changes a by 0.31%, b by 0.25% and c by 0.43%.", "The r²SCAN gap changes by +8 meV when squeezed and by −12 meV when stretched, so dE/d ln V is −0.50 eV and dE/dP is 7.9 meV per GPa.", "The gap stays direct, so the least direct gap has nearly the same slope.", "Its elastic constants didn't settle whether the structure is mechanically stable, and these results are for it with its symmetry kept.", "A slope of under 1 eV in the volume is within the method's error, so even its sign is unsure."]}, "run_times": {"this_property": ["r²SCAN relaxation in a fixed cell, 6 runs (52 atoms, 72 k-points): from 34 s (1 step) to 1.9 min (7 steps) on 16 vCPUs (Intel Xeon), summing to 6.9 min.", "r²SCAN single point with band energies, 3 runs (52 atoms, 16 k-points, bands at 40 k-points): 29 to 36 s each on 16 vCPUs (Intel Xeon), summing to 95 s.", "Together these used 2.3 vCPU-hours."]}}